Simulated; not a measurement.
{"material": "amorphous Ge₃₅Sb₃₄Se₃₁", "family": "selector and phase-change alloys", "design": {"base": "Sb", "second": "Se", "second_percent": 31, "third": "Ge", "third_percent": 35, "fourth": null, "fourth_percent": 0}, "nominal_atomic_percent": {"Ge": 35.0, "Sb": 34.0, "Se": 31.0}, "method": "One cell of this glass, which learned potentials quenched from the melt and DFT then relaxed. One cell's values scatter about the glass's. The melts were cooled under a load, which was chosen to bring six trial glasses near their measured densities. So fast a quench leaves more disorder than a real glass has, and the composition may really crystallise or unmix. VASP then calculated the cells in r²SCAN+rVV10 at one k-point, without spin. A cell counts as relaxed if no force is over 0.15 eV/Å. A learned potential proposes how the ions follow a strain or a field, and directions in which it slides are pinned. That can leave one cell's modulus a fifth too high. The moduli are Voigt's averages, an upper bound. Neighbours are counted within 0.4 Å of the sum of their covalent radii but not across four-membered rings, and their means are over the atoms. The mean bond length averages each kind of bond's median. The formation energy is from the elements' crystals and molecules, whose runs had their own cutoff and k-meshes, with no correction. The electrons' responses are plain r²SCAN's. The spectrum is of independent electrons on a finer mesh, with the empty bands raised by HSE06's shift. Tauc's line is fitted where α is 100,000 to 400,000 per cm. The index is at 1550 nm, from that spectrum alone. The index leaves out the defects' absorption, below the Tauc gap or under 0.25 eV in r²SCAN. A nearly gapless cell's index can be a fifth from the others'.", "check_against_measurements": {"summary": "Against measurements on chalcogenide films and glasses, this method's mean error, and its root-mean-square error in a change, were: density 3% low and 4% (32 cases, and 1 with no value); Young's modulus 14% low and 20% (32 cases); index 7% high and 11% (18 cases); dielectric constant κ 4% high and 24% (8 cases, and 2 with no value); Tauc gap 22% low and 29% (27 cases). Over amorphous materials of all sorts, they were 1% high and 2% for 50 bond lengths, and 1% high and 13% for 53 coordination numbers. Between like materials the Tauc gap did no better than predicting no change. There were too few cases to judge dielectric constant κ. No formation energy or thermal conductivity was compared.", "properties": {"density": {"bar": "met", "least_change_taken_as_resolved": "10%"}, "Young's modulus": {"bar": "missed, with an error in a change of 20%, against a bar of 13% and 44% for predicting no change", "least_change_taken_as_resolved": "22%"}, "refractive index": {"bar": "missed, with an error in a change of 11%, against a bar of 3.5% and 22% for predicting no change", "least_change_taken_as_resolved": "13%"}, "mean bond length": {"bar": "missed, with an error in a change of 2.7% among films, against a bar of 2% and 22% for predicting no change", "least_change_taken_as_resolved": "4%"}, "mean coordination number": {"bar": "missed, with an error in a change of 13% (15% among films), against a bar of 10% and 69% for predicting no change", "least_change_taken_as_resolved": "17%"}}, "failed": {"Tauc gap, between like materials": "an error in a change of 29%, against a bar of 9% and 24% for predicting no change"}}, "atoms_in_the_cell": {"Ge": 35, "Sb": 34, "Se": 31}, "density_g_per_cm3": 5.283, "youngs_modulus_gpa": 34.55, "mean_coordination": 3.16, "mean_bond_length_angstrom": 2.623, "formation_energy_ev_per_atom": -0.006, "refractive_index": 4.741, "bulk_modulus_gpa": 23.863, "shear_modulus_gpa": 13.724, "hse06_gap_between_levels_at_gamma_ev": 0.501, "failures": ["It gave no response to a field. Its Born charges missed their sum rule by over 0.1 e an atom, as a stalled run's can, and it is left out."], "structure_from_the_learned_potential": {"cubic_cell_side_angstrom": 14.097, "positions_angstrom": {"Ge": [[13.355, 7.835, 12.855], [8.273, 14.074, 0.503], [4.724, 0.473, 9.336], [6.958, 11.292, 11.374], [12.366, 9.896, 6.226], [2.783, 1.746, 2.769], [11.455, 13.205, 4.46], [0.918, 0.015, 6.433], [7.128, 7.301, 2.311], [2.457, 1.149, 12.271], [10.538, 9.677, 4.453], [0.781, 8.193, 10.979], [11.023, 4.938, 12.833], [6.331, 1.581, 2.95], [13.797, 5.288, 1.695], [1.473, 3.74, 10.169], [13.661, 1.786, 2.932], [0.483, 8.614, 0.831], [9.978, 3.692, 2.003], [2.936, 5.066, 11.599], [13.531, 3.401, 7.167], [11.111, 8.393, 12.046], [2.608, 10.735, 7.099], [12.129, 4.65, 5.497], [3.667, 3.247, 13.096], [7.614, 4.688, 5.173], [7.679, 3.663, 2.907], [9.94, 1.814, 0.399], [10.443, 11.545, 2.806], [11.64, 2.996, 3.717], [12.485, 7.167, 2.92], [14.034, 2.199, 0.468], [10.618, 11.17, 0.277], [0.184, 12.036, 0.962], [8.135, 12.36, 2.353]], "Sb": [[6.219, 6.97, 4.951], [6.809, 7.553, 7.712], [6.723, 13.45, 4.33], [0.532, 7.626, 8.349], [12.011, 13.767, 12.261], [3.332, 6.668, 5.574], [3.511, 7.207, 8.397], [6.808, 10.769, 0.575], [7.349, 4.96, 8.876], [9.255, 1.298, 7.313], [4.986, 8.827, 1.643], [4.373, 10.343, 11.402], [9.97, 3.751, 8.648], [6.024, 8.15, 12.335], [8.638, 9.751, 7.835], [6.328, 3.727, 13.053], [8.417, 0.517, 10.237], [4.693, 9.844, 8.502], [1.902, 2.567, 6.468], [4.066, 12.723, 3.392], [9.837, 5.665, 6.457], [9.839, 1.214, 4.4], [5.459, 5.66, 10.935], [11.104, 8.288, 8.087], [14.087, 13.45, 3.978], [0.375, 10.532, 8.441], [4.518, 12.472, 0.57], [13.309, 13.301, 8.381], [5.753, 3.768, 6.822], [11.077, 12.195, 6.921], [9.201, 12.7, 12.52], [4.941, 10.11, 4.184], [2.302, 9.3, 4.821], [5.822, 0.928, 0.395]], "Se": [[3.265, 2.757, 8.992], [6.361, 2.066, 10.695], [6.987, 12.654, 9.282], [1.659, 6.779, 1.718], [7.946, 9.097, 10.841], [9.87, 8.926, 14.021], [3.427, 13.454, 11.137], [13.434, 5.422, 13.121], [12.158, 1.728, 8.162], [4.577, 2.74, 4.06], [11.885, 0.398, 0.691], [1.252, 10.536, 10.927], [2.504, 3.569, 1.016], [10.371, 2.689, 12.255], [1.943, 10.419, 0.36], [6.147, 5.086, 1.648], [11.426, 9.922, 10.237], [6.629, 1.362, 6.954], [0.419, 1.943, 11.271], [13.531, 6.524, 5.05], [3.073, 13.074, 6.75], [13.229, 9.471, 2.587], [10.194, 7.476, 3.538], [9.949, 5.673, 0.685], [1.403, 0.131, 0.151], [13.794, 4.87, 9.079], [2.586, 7.288, 12.35], [12.724, 11.319, 13.088], [10.264, 6.346, 11.085], [8.353, 10.193, 5.279], [1.133, 3.291, 3.952]]}}, "structure_relaxed_by_dft": {"cubic_cell_side_angstrom": 14.211, "positions_angstrom": {"Ge": [[13.485, 7.917, 12.938], [8.382, 14.162, 0.493], [4.642, 0.329, 9.498], [6.848, 11.381, 11.528], [12.393, 9.894, 6.304], [2.954, 1.956, 2.639], [11.649, 13.256, 4.51], [1.03, 14.191, 6.48], [7.207, 7.431, 2.527], [2.454, 1.175, 12.377], [10.599, 9.721, 4.508], [0.775, 8.266, 11.031], [11.154, 4.978, 12.991], [6.458, 1.716, 3.068], [13.905, 5.408, 1.709], [1.454, 3.706, 10.243], [13.796, 1.82, 3.001], [0.472, 8.766, 0.793], [10.058, 3.7, 2.088], [3.058, 5.136, 11.458], [13.733, 3.411, 7.148], [11.216, 8.456, 12.146], [2.622, 10.776, 7.107], [12.285, 4.634, 5.515], [3.68, 3.323, 13.08], [7.686, 4.904, 5.278], [7.752, 3.836, 3.021], [10.021, 1.833, 0.464], [10.623, 11.613, 2.842], [11.727, 2.961, 3.77], [12.597, 7.264, 2.935], [14.032, 2.151, 0.51], [10.701, 11.307, 0.288], [0.202, 12.247, 0.937], [8.286, 12.486, 2.399]], "Sb": [[6.28, 7.251, 5.252], [6.821, 7.771, 8.093], [6.845, 13.626, 4.364], [0.283, 7.691, 8.416], [12.02, 13.943, 12.375], [3.358, 6.736, 5.446], [3.101, 6.967, 8.307], [6.884, 10.935, 0.614], [7.69, 5.077, 8.966], [9.076, 1.118, 7.313], [5.092, 8.934, 1.669], [4.351, 10.084, 11.472], [10.106, 3.498, 8.556], [6.231, 8.092, 12.501], [8.582, 9.986, 7.82], [6.378, 3.531, 12.963], [8.436, 0.516, 10.405], [4.426, 9.494, 8.637], [2.004, 2.557, 6.442], [4.146, 12.941, 3.489], [9.994, 5.637, 6.551], [9.951, 1.087, 4.354], [5.723, 5.644, 11.028], [10.987, 8.411, 8.213], [0.057, 13.579, 4.005], [0.368, 10.626, 8.433], [4.592, 12.645, 0.662], [13.488, 13.466, 8.44], [5.888, 3.984, 6.973], [11.279, 12.275, 6.993], [9.261, 12.77, 12.572], [4.974, 10.273, 4.197], [2.33, 9.425, 4.79], [5.935, 0.976, 0.509]], "Se": [[3.144, 2.575, 9.01], [6.348, 2.102, 10.682], [6.915, 12.801, 9.424], [1.631, 6.91, 1.687], [7.948, 9.202, 10.891], [10.018, 9.01, 14.124], [3.431, 13.477, 11.398], [13.57, 5.477, 13.223], [12.265, 1.599, 7.604], [4.647, 2.806, 4.195], [11.995, 0.407, 0.733], [1.223, 10.62, 10.909], [2.664, 3.817, 0.913], [10.436, 2.722, 12.414], [1.958, 10.583, 0.374], [6.296, 5.269, 1.733], [11.446, 10.02, 10.345], [6.499, 1.472, 7.13], [0.373, 1.958, 11.445], [13.688, 6.49, 5.017], [3.196, 13.108, 6.912], [13.299, 9.567, 2.562], [10.311, 7.484, 3.609], [10.119, 5.684, 0.761], [1.488, 0.243, 0.226], [13.805, 4.754, 9.181], [2.601, 7.29, 12.364], [12.834, 11.532, 13.197], [10.351, 6.387, 11.245], [8.378, 10.252, 5.243], [1.213, 3.334, 3.907]]}}, "run_times": ["melt and quench on a learned NEP in LAMMPS, and an anneal on PET-MAD-S 1.6, 6 runs (100 atoms): 986 to 1,136 s each on 4 vCPUs (AMD EPYC).", "r²SCAN+rVV10 relaxation in VASP, 6 runs (100 atoms): 330 to 997 s each on 16 vCPUs (AMD EPYC, Intel Xeon).", "r²SCAN response to a field in VASP, 4 runs (100 atoms): 2,647 to 3,670 s each on 16 vCPUs (AMD EPYC).", "r²SCAN+rVV10 elastic constants in VASP, 6 runs (100 atoms): 804 to 1,261 s each on 16 vCPUs (AMD EPYC, Intel Xeon).", "HSE06 levels in VASP, 4 runs (100 atoms): 147 to 191 s each on 16 vCPUs (AMD EPYC, Intel Xeon).", "r²SCAN optical spectrum in VASP, 4 runs (100 atoms): 525 to 797 s each on 16 vCPUs (AMD EPYC, Intel Xeon).", "r²SCAN+rVV10 force constants in VASP, 2 runs (100 atoms): 482 to 731 s each on 16 vCPUs (AMD EPYC)."]}